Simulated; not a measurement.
{"formula": "Tl2CdI2F2", "space_group": "I4/mmm", "property": "orbital make-up of the electronic states", "method": {"name": "r²SCAN+rVV10, with Löwdin's projections of the states", "program": "our DFT code", "known_error": "In our tests on 61 crystals, our DFT code and VASP agreed within 0.05 eV on a centre and 1 point on a share nine times in ten, but another choice of orbitals often changes a share by 10 to 60% of itself, and typically moves a centre by 0.1 eV, or by 0.3 for an early metal's d and 0.7 for a metal's p."}, "notes": ["Our DFT code projects the states on free atoms' orbitals, made orthogonal by Löwdin's method, and our own script averages over energy, so counts and shares are approximate.", "A shell's centre is the mean energy of the middle 80% of its filled states, over all its element's atoms, and its marks are the means around their 10% and 90% points. Its count includes its share of the bonds, so a formally empty shell has one too.", "What a shell has below the lowest energy that is counted, as in the 2s bands of N, O and F, is left out, so its count can be short.", "In our tests against measurement (in arXiv:1505.05245 and arXiv:2007.11150), r²SCAN put the d states of Zn and Cd 1.6 to 3.2 eV too high.", "Energies are from the valence-band top, and states are counted down to −12 eV, or −17 for Tl 6s and Cd 4d. A shell may have gaps between its marks, so its centre is a mean and needn't be a level. Weight in a distant band can pull a mark far out, and the centre too.", "The shares of the highest filled and the lowest empty state are means over any states that are degenerate with them. Those within 0.3 eV can differ, since a flatter band nearby can outweigh that state.", "The rest of the states lies in shells that aren't named, such as most elements' outer s, or in no orbital, as between the atoms. Most metals' empty p shells aren't projected on, so their neighbours' counts and shares take in part of that weight.", "These states are calculated without spin–orbit coupling, which would split I 5p and Tl 6p.", "The remaining notes are on the crystal's structure and ground state.", "Without spin–orbit coupling, the gap in r²SCAN+rVV10 of a halide of Tl or Pb is typically about 10% too narrow.", "With spin–orbit coupling a gap in r²SCAN+rVV10 is usually too narrow, so it needn't be nearer the real one than the gap without."], "structure": {"cell": {"a": 4.663, "c": 16.921}, "sites": [["Tl", "4e", 0, 0, 0.3907], ["Cd", "2a", 0, 0, 0], ["I", "4e", 0, 0, 0.1698], ["F", "4c", 0, 0.5, 0]], "relaxed_in": "r²SCAN+rVV10", "starting_structure": "a calculated one from the Alexandria database"}, "values": {"filled_shells": {"Tl 6s": {"electrons_per_atom": 1.9, "centre_eV": -3.66, "lower_mark_eV": -5.4, "upper_mark_eV": -0.5}, "Tl 6p": {"electrons_per_atom": 0.8, "centre_eV": -2.91, "lower_mark_eV": -8.2, "upper_mark_eV": -1.0}, "Cd 4d": {"electrons_per_atom": 10.0, "centre_eV": -7.68, "lower_mark_eV": -8.0, "upper_mark_eV": -6.7}, "I 5p": {"electrons_per_atom": 5.3, "centre_eV": -1.55, "lower_mark_eV": -3.8, "upper_mark_eV": -0.5}, "F 2p": {"electrons_per_atom": 5.7, "centre_eV": -3.78, "lower_mark_eV": -5.6, "upper_mark_eV": -2.5}}, "shares_within_0.3_eV_of_the_valence_band_top_percent": {"I 5p": 68, "Tl 6s": 26, "Tl 6p": 2, "F 2p": 2, "the rest": 1}, "shares_within_0.3_eV_of_the_conduction_band_bottom_percent": {"Tl 6p": 54, "I 5p": 15, "Tl 6s": 2, "F 2p": 1, "the rest": 28}, "shares_of_the_highest_filled_state_percent": {"I 5p": 68, "Tl 6s": 30, "F 2p": 1, "Tl 6p": 1, "the rest": 1}, "shares_of_the_lowest_empty_state_percent": {"Tl 6p": 57, "I 5p": 16, "Tl 6s": 1, "the rest": 25}}, "ground_state": {"method": "r²SCAN+rVV10", "program": "our DFT code", "energy_above_hull_meV_per_atom": 45, "magnetic_order": "none"}, "run_times": {"this_property": ["Our DFT code, r²SCAN+rVV10 single point with density of states (7 atoms, 6×6×6 k-mesh, 13×13×13 k-mesh for the density of states): 16 s on 16 vCPUs (Intel Xeon)."]}}